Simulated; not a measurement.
{"formula": "Hf4CN", "space_group": "I4_1md", "property": "Bader charges", "method": {"name": "r²SCAN, with Bader's analysis of the density", "program": "our DFT code", "known_error": "In our tests on over 100 crystals, our DFT code's and VASP's mean charges of an element differed by 0.01 e in the median, and by about 0.3 e at most, in perchlorates, where our DFT code's match a calculation with all the electrons."}, "notes": ["Sites are numbered by element in the order of the structure's list, and are given only where an element's atoms differ by 0.05 e or more.", "A Bader charge is not an oxidation state: in a salt it's usually smaller, and in an alloy it also counts how the atoms share the space.", "Our own script averages the atoms' charges, and gives any maximum of the density on a bond between two like atoms of a non-metal or metalloid to those atoms.", "Electrons between the atoms, as in an electride, count as an atom's unless the density has a maximum there.", "The values leave out spin–orbit coupling."], "values": {"mean_charges_e": {"Hf": 1.12, "C": -2.45, "N": -2.04}, "charges_of_unlike_sites_e": {"Hf1": 1.18, "Hf2": 1.07}, "mean_basin_volumes_Å3": {"Hf": 17.0, "C": 14.8, "N": 12.0}}, "structure": {"cell": {"a": 7.588, "c": 6.593}, "sites": [["Hf", "8b", 0, 0.2026, 0], ["Hf", "8b", 0, 0.2044, 0.4935], ["C", "4a", 0, 0, 0.7428], ["N", "4a", 0, 0, 0.251]], "relaxed_in": "r²SCAN", "starting_structure": "a calculated one from the Alexandria database"}, "ground_state": {"method": "r²SCAN", "program": "our DFT code", "energy_above_hull_meV_per_atom": 38, "magnetic_order": "none"}, "run_times": {"this_property": ["Our DFT code, r²SCAN single point with Bader charges (12 atoms, 8×8×8 k-mesh): 83 s on 4 vCPUs (AMD EPYC)."]}}